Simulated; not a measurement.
{"formula": "CaRuAsF", "space_group": "P4/nmm", "property": "electric field gradients and quadrupole couplings", "method": {"name": "r²SCAN", "program": "dft", "known_error": "In our tests on 74 crystals, 83 quadrupole couplings of various elements lay typically 10% from the measured ones, and within 25% four times in five, though small ones can be far off."}, "notes": ["The gradients are for atoms at rest. Vzz is the tensor's principal value of largest size. A coupling is the size of eQVzz/h, for the isotope's tabulated quadrupole moment Q (Stone, IAEA, INDC(NDS)-0833, 2021)."], "caution": "Some of these results are doubtful; see the notes after them.", "values": {"sites": {"Ca": {"Vzz_1e21_V_per_m2": -0.03}, "Ru": {"Vzz_1e21_V_per_m2": 4.7, "asymmetry": 0.0, "isotope": "101Ru", "quadrupole_coupling_size_MHz": 52.2, "highest_NQR_line_MHz": 15.7}, "As": {"Vzz_1e21_V_per_m2": -6.61, "asymmetry": 0.0, "Vzz_axis": "along c", "isotope": "75As", "quadrupole_coupling_size_MHz": 49.7, "highest_NQR_line_MHz": 24.9}, "F": {"Vzz_1e21_V_per_m2": -0.34, "asymmetry": 0.0}}}, "structure": {"origin_choice": 2, "cell": {"a": 4.053, "c": 8.082}, "sites": [["Ca", "2c", 0.25, 0.25, 0.3492], ["Ru", "2a", 0.75, 0.25, 0], ["As", "2c", 0.25, 0.25, 0.8367], ["F", "2b", 0.75, 0.25, 0.5]], "relaxed_in": "r²SCAN", "starting_structure": "a calculated one, made by putting other elements into a structure from the Materials Project or the Crystallography Open Database and relaxing it with the learned potential PET-OMat"}, "ground_state": {"method": "r²SCAN", "program": "dft", "energy_above_hull_meV_per_atom": 0, "magnetic_order": "none"}, "notes_on_the_results": {"notes": ["By Löwdin's projections, As's p orbital along the axis of Vzz holds 1.27 electrons, and the two across it 1.18 each on average. These counts move charge from anions to cations, so they compare only between sites with like neighbours, and to about 0.03 electron. In our tests an imbalance of under 0.2 electron followed the gradient poorly.", "At Ca, Ru and F, a coarser mesh of k-points may change the gradient by up to a quarter, or by 0.04 × 10²¹ V/m² where it is small.", "At Ca the asymmetry comes out as 0.00, and 43Ca's coupling and highest NQR line as 0.029 and 0.006 MHz. Only Vzz is given as a value, and it shows only that the gradient is near zero, since in a metal so small a one may be mostly the k-mesh's noise."]}, "run_times": {"this_property": ["r²SCAN single point with electric field gradients (8 atoms, 2,744 k-points): 13 s on 16 vCPUs (AMD EPYC).", "r²SCAN single point with electric field gradients (8 atoms, 1,440 k-points): 28 s on 4 vCPUs (AMD EPYC).", "r²SCAN single point (8 atoms, 648 k-points): 17 s on 4 vCPUs (AMD EPYC).", "Together these used 6.5 vCPU-minutes."]}}